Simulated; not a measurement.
{"molecule": "Cu(vtms)", "what": "The cross section and rate for the ionisation of (vinyltrimethylsilane)copper by electrons, with its polarisability, in the gas", "formula": "C5H12CuSi", "ligands": {"vtms": "vinyltrimethylsilane"}, "about": "Each species is calculated as one molecule in vacuum, in its lowest form found. Molecules are chosen to fill series, and some have never been made.", "series": ["The ions of CuL (L neutral), in the gas"], "method": {"structure": "The lowest form found of the neutral, a doublet, from starts that the learned potential OrbMol-v2 proposed. It was relaxed in ωB97X-D3(BJ), in PySCF.", "cross_section": "The binary-encounter-Bethe (BEB) model of Kim and Rudd (Phys. Rev. A 50, 3954), a formula with no fitted constant, on the binding and kinetic energies of Hartree–Fock orbitals from PySCF 2.15.1. Those are in def2-TZVP. The level with the largest share (98%) of the orbital that ωB97X-D3(BJ)'s ion lacks is moved to ωB97M-V's vertical ionisation energy, as is any that lies above that, and the others keep Hartree–Fock's energies, which are often too deep. The rates depend strongly on those levels, so they're rougher than the peak. It's the total over all the ions that a collision gives, but leaves out excitation followed by autoionisation. Orbitals of like energies are listed together. Atoms beyond Ne have that basis uncontracted, and SBKJC core potentials, after Huo and Kim (Chem. Phys. Lett. 319, 576). Ionisation from those cores is left out.", "on_G₀W₀'s_levels": "The same sum, on ωB97X-D3(BJ)'s orbitals in that basis, with their binding energies from PySCF's G₀W₀ (density-fitted, by analytic continuation), and with no level moved. Each estimates a band of the photoelectron spectrum, without spin–orbit coupling, though beyond about 20 eV a real band often breaks up into satellites. Levels that DFT puts deeper than 40 eV only keep DFT's energies, and are marked so. A level's make-up is Löwdin's, in the free atoms' orbitals. Each spin has levels of its own, which only roughly stand for the ion's multiplets.", "dipole_and_polarisability": "ωB97M-V without its VV10 term, in PySCF, with all electrons in x2c-TZVPPall and diffuse functions. The polarisability is the electronic part alone, from the dipole in small static fields."}, "checks_against_measurements": ["On 1 measured peak cross section of a transition metal's compound, BEB on Hartree–Fock's levels is off by 0.30 Å² (2.0%), but that is too few to judge. BEB on G₀W₀'s levels is off by 9.7%.", "The rates, and the cross sections away from the peak, aren't checked.", "On 23 measured first photoelectron bands of transition metals' compounds (mostly closed shells), G₀W₀ is off by a mean of 0.25 eV (2.6%) and at most 0.7 eV, which passes the limit of 5% that was set beforehand. Their deeper levels aren't checked.", "On 16 measured polarisabilities (of hydrides, halides, three metallocenes and OsO4), ωB97M-V is off by a mean of 0.31 Å³ (3.6%), which passes the limit of 6% that was set beforehand, as do its trends. It had no case like this one, so this counts as unchecked."], "vertical_ionisation_energy_eV": {"ωB97M-V": 5.81, "PBE0-D3(BJ)": 5.95, "r²SCAN-D4": 6.26, "B2GP-PLYP-D3(BJ)": 5.9, "CCSD(T)": 5.92}, "Hartree–Fock_orbitals_[binding_eV,kinetic_eV,electrons]": [[5.2, 11.2, 1, "moved to the ionisation energy"], [11.0, 74.7, 2], [12.1, 64.5, 4], [12.1, 76.2, 1], [12.2, 55.9, 1], [12.7, 243.7, 6], [12.9, 206.9, 2], [13.2, 174.0, 1], [13.3, 156.2, 1], [14.8, 27.0, 4], [15.1, 27.0, 4], [15.6, 24.4, 4], [16.2, 25.6, 2], [17.2, 29.2, 2], [18.4, 23.8, 2], [22.1, 33.2, 2], [25.4, 33.0, 4], [26.5, 29.1, 2], [29.0, 38.6, 2], [91.2, 137.1, 6], [139.9, 72.0, 2], [305.6, 435.9, 10]], "BEB_cross_section_Å²": {"8 eV": 0.965, "10 eV": 1.66, "12 eV": 2.22, "15 eV": 3.55, "20 eV": 7.22, "30 eV": 12.8, "50 eV": 17.6, "70 eV": 18.7, "100 eV": 18.4, "200 eV": 15.2, "500 eV": 9.36, "1000 eV": 5.84}, "its_peak": {"eV": 78, "Å²": 18.8}, "BEB_rate_coefficient_for_Maxwellian_electrons_m³_per_s": {"kT = 2 eV": {"value": 2.1e-15, "with_the_methods'_highest_and_lowest_ionisation_energies": [1.5e-15, 2.1e-15]}, "kT = 3 eV": {"value": 8.3e-15, "with_the_methods'_highest_and_lowest_ionisation_energies": [6.7e-15, 8.3e-15]}, "kT = 5 eV": {"value": 3.3e-14, "with_the_methods'_highest_and_lowest_ionisation_energies": [3e-14, 3.3e-14]}, "kT = 10 eV": {"value": 1.4e-13, "with_the_methods'_highest_and_lowest_ionisation_energies": [1.3e-13, 1.4e-13]}}, "on_G₀W₀'s_levels": {"G₀W₀_levels_[binding_eV,kinetic_eV,electrons,make-up]": [[5.8, 16.9, 1, "86% Cu 4s"], [8.5, 227.6, 1, "85% Cu 3d"], [8.8, 242.1, 4, "93% Cu 3d"], [9.0, 255.0, 5, "99% Cu 3d"], [10.9, 41.4, 2, "70% C 2p"], [11.2, 29.6, 2, "68% C 2p"], [11.3, 35.7, 2, "60% C 2p, 20% H 1s"], [11.8, 40.4, 2, "78% C 2p"], [13.9, 27.1, 4, "59% C 2p, 38% H 1s"], [14.1, 27.6, 4, "60% C 2p, 37% H 1s"], [14.5, 24.2, 4, "59% C 2p, 33% H 1s"], [14.9, 25.5, 2, "62% C 2p, 26% H 1s"], [15.7, 28.3, 2, "66% C 2p, 20% H 1s"], [16.7, 23.6, 2, "65% C 2p, 20% H 1s"], [19.5, 33.9, 2, "34% C 2s, 29% H 1s"], [22.2, 33.8, 4, "51% C 2s, 37% H 1s"], [23.1, 29.5, 2, "49% C 2s, 31% H 1s"], [24.7, 38.7, 2, "64% C 2s"], [77.8, 137.0, 6, "100% Cu 3p", "DFT's"], [121.6, 71.9, 2, "100% Cu 3s", "DFT's"], [279.5, 435.5, 10, "99% C 1s", "DFT's"]], "BEB_cross_section_Å²": {"8 eV": 0.79, "10 eV": 1.57, "12 eV": 2.61, "15 eV": 4.97, "20 eV": 9.99, "30 eV": 16.9, "50 eV": 22.2, "70 eV": 23.2, "100 eV": 22.5, "200 eV": 18.2, "500 eV": 11.2, "1000 eV": 6.95}, "its_peak": {"eV": 72, "Å²": 23.2}, "BEB_rate_coefficient_for_Maxwellian_electrons_m³_per_s": {"kT = 2 eV": 2.1e-15, "kT = 3 eV": 9.5e-15, "kT = 5 eV": 4.3e-14, "kT = 10 eV": 1.8e-13}, "agreement": "Its first level, at 5.80 eV, is within 1% of ωB97M-V's vertical ionisation energy. Its peak is 24% above that on Hartree–Fock's levels, and its rate at kT = 3 eV is 15% above theirs."}, "in_ωB97M-V": {"dipole_moment_D": 3.18, "mean_polarisability_Å³": 20.6}, "atoms_in_ωB97X-D3(BJ)_Å": "Cu 0.000 0.000 0.000; C 1.290 -1.976 0.336; C 1.758 -1.043 1.200; Si 3.108 0.211 0.809; C 4.645 -0.298 1.748; C 3.431 0.202 -1.031; C 2.544 1.897 1.384; H 1.674 -2.052 -0.689; H 0.551 -2.731 0.630; H 1.355 -1.067 2.224; H 4.993 -1.295 1.433; H 4.456 -0.332 2.833; H 5.463 0.420 1.572; H 3.776 -0.784 -1.381; H 4.213 0.937 -1.281; H 2.524 0.472 -1.597; H 1.643 2.225 0.841; H 2.306 1.888 2.460; H 3.335 2.646 1.219", "run_times": ["ωB97X-D3(BJ) relaxations of a neutral species, with its vibrations, and its single points in four functionals and with spin–orbit coupling, and its ions at that structure, its Hartree–Fock orbitals and its dipole in small fields, in PySCF (19 atoms): 1,921 s on 8 vCPUs (AMD EPYC).", "ωB97X-D3(BJ) single points of a neutral and its cation, with the neutral's Hartree–Fock orbitals and G0W0 levels, in PySCF (19 atoms): 269 s on 8 vCPUs (Intel Xeon)."]}